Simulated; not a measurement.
{"formula": "HgBeO2", "space_group": "I-42d", "property": "elastic stiffness", "method": {"name": "r²SCAN, from the stresses under small strains with the atoms relaxed, at 0 K", "program": "dft", "known_error": "In our tests of r²SCAN on semiconductors and insulators without moments, the bulk modulus was typically 6% from the measured one (167 crystals), and the shear modulus 4%, mostly too high (57)."}, "notes": ["The values leave out spin–orbit coupling."], "caution": "Some of these results are doubtful; see the notes after them.", "structure": {"cell": {"a": 4.696, "c": 7.843}, "sites": [["Hg", "4a", 0, 0, 0], ["Be", "4b", 0, 0, 0.5], ["O", "8d", 0.3635, 0.25, 0.125]], "relaxed_in": "r²SCAN", "starting_structure": "a calculated one from the Alexandria database"}, "values": {"bulk_modulus_GPa": null, "shear_modulus_GPa": null, "young_modulus_GPa": null, "poisson_ratio": null, "elastically_stable": null, "elastic_constants_GPa": null, "density_g_per_cm3": 9.28}, "ground_state": {"method": "r²SCAN", "program": "dft", "energy_above_hull_meV_per_atom": 148, "magnetic_order": "none"}, "notes_on_the_results": {"notes": ["A strain of about 1% moves atoms by up to 0.18 Å, too far for the stresses to be taken as linear in it, so there are no reliable elastic constants. The crystal is very soft along that motion, or unstable. Atoms of the site Hg move furthest, one of them roughly along c, under the strain ε₃ = +1%, ε₆ = −1.5% (x along a and y in the plane of a and b).", "A linear fit to the stresses all the same gives, in GPa, C₁₁ = 240, C₁₂ = 132, C₁₃ = 114, C₃₃ = 147, C₄₄ = 76.1, C₆₆ = −0.6 (atoms relaxed under strains of about 1%, x along a and y in the plane of a and b). By those the crystal would be mechanically unstable, but such a fit can't show that it is. These numbers may be far off, and don't count as results.", "The remaining notes are on the crystal's structure and ground state.", "In r²SCAN, a gap as narrow as this crystal's is often half the real one, or less."]}, "run_times": {"this_property": ["r²SCAN relaxation in a fixed cell for the elastic constants, 4 runs (8 atoms, 600 k-points): from 13 s to 19 s (both of those: 6 steps) on 16 vCPUs (AMD EPYC), summing to 66 s."]}}